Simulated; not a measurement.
{"formula": "LiNd4AgO8", "space_group": "Cmmm", "property": "refractive index and optical absorption", "method": {"name": "r²SCAN by independent particles, moved to HSE06's gap, without excitons, local fields, phonons or spin–orbit coupling", "program": "our DFT code", "known_error": "We have no test with 4f electrons held in the core, and in our tests on 54 other crystals with direct gaps over 1.2 eV, it missed the refractive index measured below the gap by 3% on average."}, "notes": ["The 4f electrons of Nd are held in the core, so every transition from or to them is missing, and the real crystal can absorb light below these onsets.", "The onsets share the error of HSE06's gap. In our one test on a compound with trivalent Cu, Ag or Au, the mixed-valent AgO, HSE06's gap was a few tenths of an eV narrower than the measured one, though it often overstates other metals' gaps between d levels.", "Coordinates of k are in the reciprocal axes of the conventional cell.", "The remaining notes are on the crystal's structure and ground state.", "Nd is calculated as trivalent, with its 4f electrons held in the core, so their moment and levels are left out. Its PAW file is pslibrary's, regenerated with an added f projector that was set by agreement with VASP.", "In our tests on oxides and fluorides of Cu or Ag that is beyond divalent, the gap in r²SCAN was typically 45 to 65% narrower than HSE06's, which may itself be too wide."], "values": {"refractive_index_at_long_wavelengths": 2.14, "electronic_permittivity": 4.58, "refractive_index_at_589_nm": 2.23, "refractive_index_at_589_nm_by_polarisation": {"along a": 2.34, "along b": 2.0, "along c": 2.34}, "birefringence_at_long_wavelengths": 0.26, "birefringence_at_589_nm": 0.34, "abbe_number": null, "onset_of_direct_absorption_at_1_per_μm_eV": 2.89, "onset_above_band_gap_eV": 0.63, "onset_of_direct_absorption_at_10_per_μm_eV": 3.42, "direct_absorption_at_589_nm_per_μm": 0, "efficiency_of_an_ideal_solar_cell_0.5_μm_thick_by_direct_absorption_percent": 5.8}, "structure": {"cell": {"a": 5.675, "b": 12.145, "c": 5.675}, "sites": [["Li", "2a", 0, 0, 0], ["Ag", "2c", 0.5, 0, 0.5], ["Nd", "4i", 0, 0.3506, 0], ["Nd", "4j", 0, 0.1496, 0.5], ["O", "8m", 0.25, 0.25, 0.2498], ["O", "8o", 0.2511, 0, 0.2511]], "relaxed_in": "r²SCAN", "starting_structure": "a calculated one, made by putting other elements into a structure from the Materials Project or the Crystallography Open Database and relaxing it with the learned potential PET-OMat"}, "ground_state": {"method": "r²SCAN", "program": "our DFT code", "energy_above_hull_meV_per_atom": 0, "magnetic_order_without_4f_moments": "none"}, "notes_on_the_results": {"notes": ["Every transition is moved up by 1.09 eV, which makes the least direct gap 2.47 eV, as in HSE06. The band gap in HSE06 is 2.25 eV, and without phonons nothing is absorbed between the two.", "The transition across r²SCAN's least direct gap, at a point near k = (0.54, 0.02, 0.46), is forbidden or nearly so: its Kane energy 2|p|²/m is under 0.01 eV. The first transition at that point whose mean Kane energy is 1 eV or more lies 2.37 eV higher.", "Direct absorption that is under 1 per μm, but can still matter in a thick piece, begins at the least direct gap of 2.47 eV.", "Some polarisation reaches 1 per μm at 2.84 eV, and at 3.01 eV all of them do, a spread of 0.17 eV. By axis, it is first reached at 2.88 eV along a, 3.01 eV along b and 2.84 eV along c.", "Up to 9 eV, the mean ε₂, smoothed by 0.1 eV, has peaks of 2.4 at 4.1 eV and 3.1 at 4.8 eV.", "The mean index rises by 0.0959 from 656 to 486 nm, for an Abbe number of 12.9, which doesn't count, since the crystal absorbs at or near those wavelengths.", "Sunlight (AM1.5G) offers 9.7 mA/cm² above the band gap of 2.25 eV, of which a film 500 nm thick on a mirror, with no reflection at its front, absorbs 3.3 by direct transitions. With only the radiative loss of a perfect absorber with that gap, a film's efficiency would be 5.8%.", "In hindsight, the test on AgO probably shows no error of HSE06's."]}, "run_times": {"this_property": ["Our DFT code, HSE06 single point with band energies (14 atoms, 90 k-points, bands at 7 k-points): 6.8 min on 16 vCPUs (Intel Xeon).", "Our DFT code, r²SCAN single point with independent-particle optics, 2 runs (14 atoms, 96 k-points): 17 s (1 k-point for the optics, 39 empty bands) and 4.5 min (63 empty bands, k·p interpolation between the k-points) on 4 vCPUs (Intel Xeon).", "Together these used 2.1 vCPU-hours."]}}